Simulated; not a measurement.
{"formula": "Fr2KErCl6", "space_group": "Fm-3m", "property": "refractive index and optical absorption", "method": {"name": "r²SCAN+rVV10 by independent particles, moved to HSE06's gap, without excitons, local fields, phonons or spin–orbit coupling", "program": "our DFT code", "known_error": "We have no test with 4f electrons held in the core, and in our tests on 54 other crystals with direct gaps over 1.2 eV, it missed the refractive index measured below the gap by 3% on average."}, "notes": ["The 4f electrons of Er are held in the core, so every transition from or to them is missing, and the real crystal can absorb light below these onsets.", "The onsets rest on HSE06's gap, which is too narrow in such halides, and leave out excitons, which lower a real edge and so take back part of that error. In our tests on five, that gap lay from 1.5 eV under the measured edge of absorption to 0.3 above it.", "The remaining notes are on the crystal's structure and ground state.", "Nearly all the compounds of Fr from which the hull is built are copies of like elements' compounds, so a missing competing phase is likelier than usual.", "Er is calculated as trivalent, with its 4f electrons held in the core, so their moment and levels are left out. Its PAW file is pslibrary's, regenerated with an added f projector that was set by agreement with VASP.", "The gap in r²SCAN+rVV10 is usually too narrow, but the 4f levels that are left out, above all Pr's and Tb's, can really lie inside a wide gap, and make the real one narrower still.", "The ground state's values with spin–orbit coupling are our DFT code's without it, plus the changes that VASP finds in r²SCAN, since our DFT code can't add it with our PAW files that hold 4f electrons in the core."], "structure": {"cell": {"a": 11.054}, "sites": [["Fr", "8c", 0.25, 0.25, 0.25], ["K", "4a", 0, 0, 0], ["Er", "4b", 0.5, 0.5, 0.5], ["Cl", "24e", 0.2658, 0, 0]], "relaxed_in": "r²SCAN+rVV10", "starting_structure": "a guess, made by putting other elements into another crystal's structure, with its cell estimated from like compounds, by learned potentials and a fit to DFT's volumes"}, "values": {"refractive_index_at_long_wavelengths": 1.67, "electronic_permittivity": 2.77, "refractive_index_at_589_nm": 1.69, "abbe_number": 45, "onset_of_direct_absorption_at_1_per_μm_eV": 6.62, "onset_above_band_gap_eV": 0.2, "onset_of_direct_absorption_at_10_per_μm_eV": 6.9, "direct_absorption_at_589_nm_per_μm": 0, "efficiency_of_an_ideal_solar_cell_0.5_μm_thick_by_direct_absorption_percent": 0.0}, "ground_state": {"method": "r²SCAN+rVV10", "program": "our DFT code", "energy_above_hull_meV_per_atom": 0, "magnetic_order_without_4f_moments": "none"}, "notes_on_the_results": {"notes": ["Every transition is moved up by 0.70 eV, which makes the least direct gap 6.42 eV, as in HSE06. That is also its band gap.", "The transition across r²SCAN+rVV10's least direct gap, at Γ, is forbidden or nearly so: its Kane energy 2|p|²/m is under 0.01 eV. The first transition at that point whose mean Kane energy is 1 eV or more lies 0.18 eV higher.", "Up to 13 eV, the mean ε₂, smoothed by 0.1 eV, has 5 peaks, of which the lowest in energy and the most prominent are 4.5 at 7.4 eV, 3.2 at 9.1 eV, 4.5 at 9.8 eV and 4.4 at 10.7 eV."]}, "run_times": {"this_property": ["Our DFT code, HSE06 single point with band energies (10 atoms, 16 k-points, bands at 2 k-points): 64 s on 16 vCPUs (Intel Xeon).", "Our DFT code, r²SCAN+rVV10 single point with independent-particle optics, 2 runs (10 atoms, 4×4×4 k-mesh): 46 s (1 k-point for the optics, 41 empty bands) and 4.3 min (69 empty bands, k·p interpolation between the k-points) on 4 vCPUs (Intel Xeon).", "Together these used 37 vCPU-minutes."]}}